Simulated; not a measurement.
{"formula": "YSbSe3", "space_group": "P2_1/m", "property": "lattice thermal conductivity", "of": {"temperature_K": 300}, "method": {"name": "the phonons' Boltzmann equation with three-phonon, four-phonon and isotope scattering, and wave-like tunnelling between branches, on forces from r²SCAN+rVV10", "program": "The DFT code, phono3py 4.13 and FourPhonon 1.3, with our own scripts for the force constants", "known_error": "In our test of r²SCAN+rVV10 near 300 K on 14 crystals of layers or chains, and none of molecules, it was typically a factor of 1.4 from the measured value, and mostly too high."}, "notes": ["The crystal is taken as perfectly ordered, and any mixing of its elements on one kind of site, as in a solid solution, would usually lower the conductivity, and greatly if their masses differ widely.", "The conductivity is a mean over directions, for the perfect lattice as it is at 0 K, whether or not that survives to this temperature.", "The force constants were fitted to the forces in 142 randomly displaced supercells, with Born charges found by perturbation theory with r²SCAN.", "Across weak bonds the value is the least sure: in three layered crystals, other random supercells moved it by 11 to 24%, and the ratio of the best direction to the worst by up to 37%.", "The strongest bonds set the cubic forces' share, which says little of a loosely held atom.", "The carriers' medians are weighted by the heat that each mode carries, and that of the free path needn't be the product of the other two. These medians follow whichever modes still carry the heat, so more scattering can raise them.", "The carriers' speed along a direction is only its part that way, and the figures that name no direction are of the mean.", "Branches are counted from the lowest at each wavevector.", "The phonons' mesh has 945 wavevectors, and a listed mode's share of the heat is that of all its equivalent wavevectors together. The modes nearest Γ also stand for the longer waves that the mesh misses, so their shares, and those of the lowest frequencies, depend on the mesh.", "Tunnelling between branches is in the conductivity, and is left out of the shares of the heat and of the medians.", "An element's sites are numbered in the order in which the structure lists them.", "Wavevectors q are in the reciprocal axes of the conventional cell.", "The values leave out spin–orbit coupling.", "The remaining notes are on the crystal's structure and ground state.", "Without spin–orbit coupling, a narrow gap in r²SCAN+rVV10 of a compound of Sb, Te, Hg or Tl can be too wide as well as too narrow."], "structure": {"cell": {"a": 7.237, "b": 4.044, "c": 9.69, "beta": 90.37}, "sites": [["Y", "2e", 0.0745, 0.25, 0.1839], ["Sb", "2e", 0.4128, 0.25, 0.7979], ["Se", "2e", 0.1, 0.25, 0.6569], ["Se", "2e", 0.4211, 0.25, 0.3424], ["Se", "2e", 0.7718, 0.25, 0.9921]], "relaxed_in": "r²SCAN+rVV10", "starting_structure": "a calculated one from the Alexandria database"}, "values": {"conductivity_W_per_m_K": 3.2, "conductivity_by_axis_W_per_m_K": {"a": 3.1, "b": 5.5, "c": 0.84}, "isotopically_pure_conductivity_W_per_m_K": 3.2, "conductivity_in_100_nm_grains_W_per_m_K": 2.0, "conductivity_by_axis_within_one_100_nm_grain_W_per_m_K": {"a": 1.9, "b": 3.9, "c": 0.42}, "frequency_below_which_heat_is_carried_in_100_nm_grains_cm-1": {"50%": 44, "90%": 111}, "percent_of_heat_by_the_lowest_three_branches_in_100_nm_grains": 67, "lattice_thermal_diffusivity_mm2_per_s": 2.2, "isochoric_heat_capacity_MJ_per_m3_K": 1.41, "heat_carriers": {"median_free_path_nm": 42, "median_speed_km_per_s": 1.8, "median_lifetime_ps": 20, "percent_of_heat_capacity_that_carries_half_the_heat": 1.3}, "heat_carriers_along_the_best_direction": {"median_speed_km_per_s": 1.5, "median_lifetime_ps": 17, "percent_of_heat_capacity_that_carries_half_the_heat": 1.6}, "heat_carriers_along_the_worst_direction": {"median_speed_km_per_s": 1.1, "median_lifetime_ps": 74, "percent_of_heat_capacity_that_carries_half_the_heat": 0.1}, "frequency_below_which_heat_is_carried_cm-1": {"50%": 32, "90%": 90}, "percent_of_heat_by_frequency_cm-1": {"0 to 20": 24, "20 to 40": 35, "40 to 60": 20, "60 to 80": 9, "80 to 100": 4, "100 to 120": 2, "120 to 140": 1, "over 140": 5}, "percent_of_heat_by_branch": {"1": 24, "2": 30, "3": 24, "4": 2, "5": 2, "6": 2, "7 to 30": 15}, "modes_that_carry_the_most_heat": [{"branch": 3, "at": "q = (0, 1/15, 0)", "equivalent_wavevectors": 2, "frequency_cm-1": 21, "speed_km_per_s": 3.7, "lifetime_ps": 73, "percent_of_heat": 2.2}, {"branch": 2, "at": "q = (1/9, 0, 0)", "equivalent_wavevectors": 2, "frequency_cm-1": 11, "speed_km_per_s": 2.1, "lifetime_ps": 250, "percent_of_heat": 2.1}, {"branch": 3, "at": "q = (1/9, 0, 0)", "equivalent_wavevectors": 2, "frequency_cm-1": 19, "speed_km_per_s": 3.5, "lifetime_ps": 79, "percent_of_heat": 1.9}, {"branch": 3, "at": "q = (0, 1/15, 1/7)", "equivalent_wavevectors": 4, "frequency_cm-1": 23, "speed_km_per_s": 3.3, "lifetime_ps": 50, "percent_of_heat": 1.9}, {"branch": 2, "at": "q = (0, 1/15, 0)", "equivalent_wavevectors": 2, "frequency_cm-1": 12, "speed_km_per_s": 2.2, "lifetime_ps": 170, "percent_of_heat": 1.8}, {"branch": 2, "at": "q = (0, 1/15, 1/7)", "equivalent_wavevectors": 4, "frequency_cm-1": 14, "speed_km_per_s": 2.0, "lifetime_ps": 120, "percent_of_heat": 1.7}, {"branch": 3, "at": "q = (1/9, 1/15, 0)", "equivalent_wavevectors": 4, "frequency_cm-1": 28, "speed_km_per_s": 3.5, "lifetime_ps": 40, "percent_of_heat": 1.7}, {"branch": 2, "at": "q = (1/9, 0, 1/7)", "equivalent_wavevectors": 2, "frequency_cm-1": 12, "speed_km_per_s": 1.8, "lifetime_ps": 270, "percent_of_heat": 1.5}], "heat_capacity_weighted_anharmonic_linewidth_percent_of_frequency": 1.4, "cubic_forces_at_classical_thermal_displacements_percent_of_harmonic": 19, "four_phonon_percent_of_heat_carrying_phonons_scattering": 5, "tunnelling_percent_of_conductivity": 4}, "ground_state": {"method": "r²SCAN+rVV10", "program": "dft", "energy_above_hull_meV_per_atom": 30, "magnetic_order": "none"}, "notes_on_the_results": {"notes": ["The conductivity would be 6% higher without four-phonon scattering, and 5% lower in the relaxation-time approximation.", "Our own correction for the longest sound waves, which phono3py's mesh samples poorly, gives 11% of the conductivity.", "The grains' walls are taken to scatter every phonon. The conductivity in grains includes 0.11 W/(m K) of tunnelling, which was calculated again with the walls' scattering added to the modes' widths. The values by axis within one grain include tunnelling.", "Tunnelling isn't calculated again for the mean values without four-phonon scattering and with one isotope of each element, but is held at 0.11 W/(m K).", "By the fitted force constants, the lowest optical mode at Γ is 49 cm⁻¹, moving the atoms mostly along b, with 65% of its kinetic energy on Sb and 30% on Se (20% on Se2); and the lowest mode of the waves that double the cell, at q = (0, 0, 1/2), is 16 cm⁻¹, moving the atoms mostly along b, with 52% of its kinetic energy on Se (19% on Se1 and 18% on Se3), 26% on Sb and 21% on Y. Under 40 cm⁻¹ the fit can be off by tens of cm⁻¹, and can hide a weak instability. A mode can be low because its atoms are heavy, so these shares needn't show which atom is held most loosely.", "A separate calculation of its harmonic spectrum, by frozen waves, found no imaginary mode at its own wavevectors."]}, "run_times": {"this_property": ["Drawing of randomly displaced supercells: 1 s on 4 vCPUs (AMD EPYC).", "r²SCAN+rVV10 single point, 146 runs: from 6 s (40 atoms, 4 k-points) to 41 s (50 atoms, 24 k-points) on 16 vCPUs, summing to 34 min.", "r²SCAN DFPT permittivity and Born charges with their ground state (10 atoms, 96 k-points, further k-points of its own for the field's response): 2.0 min on 4 vCPUs (Intel Xeon 6975P-C).", "phono3py and FourPhonon, phonon Boltzmann transport with three-phonon scattering and randomly sampled four-phonon processes, after a fit of force constants to given forces (10 atoms, 945 three-phonon q-points): 5.0 min on 16 vCPUs (AMD EPYC).", "Together these used 10 vCPU-hours."]}}